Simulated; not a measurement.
{"formula": "V2O5", "space_group": "Pnma", "property": "electronic permittivity and Born charges", "method": {"name": "HSE06 perturbation theory, with the ions held, on the structure from r²SCAN", "program": "dft", "known_error": "In our tests of HSE06 on 19 crystals without moments, the electronic permittivity was typically 2% from the measured one, and at worst 35% too low."}, "notes": ["The indices and the reflectance, at normal incidence, hold well below the gap and above the vibrations, and the polarisability is by Clausius and Mossotti's relation. A single permittivity is a mean over directions, and the single index and the reflectance follow from the mean electronic permittivity. The principal indices are listed lowest first, and the birefringence is their spread.", "Tensors have x along a and y in the plane of a and b, and a Born tensor is that of the atom at its site's listed position, with a row for each direction of the field. An element's sites are numbered in the structure's order.", "The structure's stability wasn't tested in HSE06.", "The remaining notes are on the crystal's structure and ground state.", "A crystal with this formula and space group has been made, but this one began from another, predicted structure, and needn't have the same arrangement of atoms.", "The gap in r²SCAN is typically 20 to 30% too narrow, by our tests."], "caution": "The crystal's structure or ground state is in some doubt; see the notes after the results.", "structure": {"cell": {"a": 7.952, "b": 6.455, "c": 7.514}, "sites": [["V", "4c", 0.1193, 0.25, 0.1185], ["V", "4c", 0.3257, 0.25, 0.7349], ["O", "4c", 0.1394, 0.25, 0.6637], ["O", "4c", 0.2889, 0.25, 0.9782], ["O", "4c", 0.4464, 0.25, 0.5112], ["O", "8d", 0.1229, 0.0314, 0.2475]], "relaxed_in": "r²SCAN", "starting_structure": "a calculated one from the Materials Project"}, "values": {"electronic_permittivity": 4.51, "refractive_index": 2.12, "principal_refractive_indices": [1.964, 2.048, 2.341], "birefringence": 0.377, "reflectance_below_the_gap": 0.129, "electronic_polarisability_Å3_per_formula_unit": 12.4, "electronic_permittivity_tensor": [[3.86, 0, 0], [0, 5.48, 0], [0, 0, 4.19]], "born_charges_e": [{"site": "V1", "mean": 5.42, "tensor": [[4.64, 0, 0.16], [0, 6.55, 0], [-1.26, 0, 5.09]]}, {"site": "V2", "mean": 6.25, "tensor": [[4.72, 0, -2.83], [0, 8.38, 0], [-1.37, 0, 5.64]]}, {"site": "O1", "mean": -1.16, "tensor": [[-2.23, 0, -0.21], [0, -0.62, 0], [0.22, 0, -0.61]]}, {"site": "O2", "mean": -2.64, "tensor": [[-2.31, 0, 2.59], [0, -0.95, 0], [2.37, 0, -4.66]]}, {"site": "O3", "mean": -2.14, "tensor": [[-3.19, 0, 2.54], [0, -1.01, 0], [1.38, 0, -2.21]]}, {"site": "O4", "mean": -2.87, "tensor": [[-0.81, 0.41, -0.33], [0.7, -6.17, 1.63], [-0.15, 2.11, -1.62]]}]}, "measured": ["Measured on V2O5 (Pmmn): electronic permittivity 4.", "Measured on V2O5 (Pmmn): refractive index 2.42."], "ground_state": {"method": "r²SCAN", "program": "dft", "energy_above_hull_meV_per_atom": 19, "magnetic_order": "none"}, "notes_on_the_results": {"notes": ["The remaining notes are on the crystal's structure and ground state.", "The crystal lies 19 meV per atom above another structure of this formula, one from our own calculations in space group P4/n.", "Another structure of this formula, a measured one (COD 2020756) in space group Pmmn, lies 7 meV per atom below the crystal."]}, "run_times": {"this_property": ["HSE06 single point (28 atoms, 3×3×3 k-mesh): 20 s on 16 vCPUs (AMD EPYC).", "HSE06 DFPT permittivity and Born charges with their ground state (28 atoms, 3×3×3 k-mesh, further k-points of its own for the field's response): 94 s on 32 vCPUs (Intel Xeon).", "Together these used 55 vCPU-minutes."]}}